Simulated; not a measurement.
{"formula": "Ba4AgAuO6", "space_group": "Cmcm", "property": "effective masses", "method": {"name": "r²SCAN without spin–orbit coupling or phonons, as the bare bands' conductivity masses, averaged over each edge's carriers at 300 K", "program": "The DFT code and BoltzTraP2 26.3.1", "known_error": "We have no test on the edges of a gap that may lie between d levels, whose masses depend strongly on the functional."}, "notes": ["A carrier's mass is the harmonic mean over directions.", "The distance to the next band is the least at one k-point, among the states within 0.1 eV of the edge.", "Spin–orbit coupling on its heavy atoms can change the masses markedly.", "Coordinates of k are in the reciprocal axes of the conventional cell.", "The remaining notes are on the crystal's structure and ground state.", "r²SCAN puts Cu's and Ag's filled d levels too high, so such a compound's gap is typically 0.8 to 1.5 eV too narrow, and can close."], "values": {"electron_mass_mₑ": 1.9, "electron_masses_by_direction_mₑ": {"along c": 1.6, "along a": 1.8, "along b": 2.7}, "electron_density_of_states_mass_mₑ": 3.0, "effective_density_of_conduction_states_at_300_K_per_cm3": 1.3e+20, "conduction_bottom_at": "near k = (1, 0, 0.39)", "distance_to_the_next_conduction_band_eV": 0.0, "hole_mass_mₑ": 1.0, "hole_masses_by_direction_mₑ": {"along b": 0.77, "along c": 0.89, "along a": 1.8}, "hole_density_of_states_mass_mₑ": 1.6, "effective_density_of_valence_states_at_300_K_per_cm3": 5.2e+19, "valence_top_at": "near k = (0, 0.24, 0)", "distance_to_the_next_valence_band_eV": 0.2}, "structure": {"cell": {"a": 13.258, "b": 5.807, "c": 11.431}, "sites": [["Ag", "4c", 0, 0.4052, 0.25], ["Ba", "8e", 0.3536, 0, 0], ["Ba", "8g", 0.1457, 0.9338, 0.25], ["Au", "4a", 0, 0, 0], ["O", "8e", 0.1538, 0, 0], ["O", "8f", 0, 0.27, 0.6089], ["O", "8g", 0.1598, 0.4022, 0.25]], "relaxed_in": "r²SCAN", "starting_structure": "a measured one from the Crystallography Open Database"}, "ground_state": {"method": "r²SCAN", "program": "dft", "energy_above_hull_meV_per_atom": 0, "magnetic_order": "none"}, "run_times": {"this_property": ["r²SCAN single point with band energies, 6 runs (24 atoms, 24 k-points): from 12 s (bands at 34 k-points) to 83 s (bands at 320 k-points) on 16 vCPUs, summing to 4.5 min.", "r²SCAN single point with band energies (24 atoms, 24 k-points, bands at 1 k-point): 16 s on 4 vCPUs (AMD EPYC).", "BoltzTraP2, band interpolation and Boltzmann transport (24 atoms, 8 bands, 620 irreducible k-points): 14 s on 4 vCPUs (AMD EPYC).", "Together these used 73 vCPU-minutes."]}}